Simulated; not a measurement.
{"material": "amorphous Si₀.₉La₀.₁O₁.₄₂N₀.₃₅ on 4H-SiC", "family": "amorphous insulators on GaN and silicon carbide", "design": {"channel": "4H-SiC", "host": "Si", "guest": "La", "share": 0.1, "nitrogen": 0.2}, "what": "one periodic stack of amorphous Si₀.₉La₀.₁O₁.₄₂N₀.₃₅ and 4H-SiC(0001), with two interfaces", "formula": "La4C120H24N16O64Si155", "method": "Quenched from the melt with the learned potential PET-MAD, and partly relaxed in r²SCAN with the channel's inner planes held. The barriers use this stack's line-up, HSE06 edges for the channel, and dielectric-dependent PBE0 edges for the vibrating glass. The channel is two mirrored halves, whose backs are capped with hydrogen and face each other across a gap.", "check_against_measurements": {"summary": "Barriers for holes were compared with 18 photoemission values from three groups, mostly of simple oxides on GaN. A change of insulator within one group's values was 0.63 eV off, against 1.03 eV for predicting no change, but among the metal oxides alone it was hardly better than predicting no change. Barriers for electrons failed the same check (1.6 eV off, no better than no change), and oxynitrides, the interface's own dipole and the other properties are unchecked.", "properties": {"barrier for holes": {"bar": "missed, with an error in a change of 0.63 eV, where 0.5 was allowed and predicting no change gives 1.03", "least_change_taken_as_resolved": "0.65 eV"}}, "failed": {"barrier for electrons": "an error in a change of 1.63 eV, against a bar of 0.50 and 1.60 for predicting no change"}}, "known_limit": "Against 12 measured cases on GaN and SiC, ten of this method's conduction edges were within about 0.8 eV, as often high as low. MgO's was about 3 eV too low, and that of an oxide of Al and Ti 1.5 eV too high. So a change in the barrier for electrons between insulators was no better than predicting none.", "caveats": ["By our own rule, a cell is partly crystallised if its cations' strongest Bragg peak is over half a perfect crystal's. Glassy ones have 0.15 to 0.4 of it, and some lie between.", "The hybrid's gaps of these glasses can miss those of real films by about 2 eV either way. Silica's is 9.9 eV against a measured 8.9 (Afanas'ev and Stesmans, 2000), and MgO's barriers on GaN are 2.3 eV for holes and 0.1 for electrons, against a measured 1.2 and 2.8 (Supardan and colleagues, 2019)."], "against_photoemission": "This very pair wasn't compared. In the check's SiO₂ on 4H-SiC, the insulator's conduction edge over the channel's valence edge is 0.13 eV above one group's measured value, and the barrier for holes is 0.88 eV above one group's measured value. Nitrogen moves the valence edge, and this design may miss by another amount.", "quench_ps": 13.8, "partly_crystallised": false, "strongest_bragg_peak_of_the_cations": 0.211, "barriers_ev": {"electrons": 2.2, "holes": 1.629}, "r2scan_gap_at_one_k_point_ev": 2.194, "largest_force_left_ev_angstrom": 0.083, "structure_from_learned_potential": {"lattice_angstrom": [[9.228, 5.328, 0.0], [-9.228, 5.328, 0.0], [0.0, 0.0, 45.172]], "sites_fractional": [["Si", 0.9999, 0.4986, 0.6066], ["Si", 0.1659, 0.8347, 0.6049], ["Si", 0.002, 0.0143, 0.6102], ["Si", 0.1732, 0.3366, 0.6078], ["Si", 0.3333, 0.6746, 0.607], ["Si", 0.3366, 0.1721, 0.6054], ["Si", 0.5074, 0.5047, 0.605], ["Si", 0.659, 0.8282, 0.6088], ["Si", 0.5029, 0.9999, 0.6066], ["Si", 0.6672, 0.335, 0.6029], ["Si", 0.8403, 0.6705, 0.6056], ["Si", 0.8297, 0.1726, 0.6059], ["C", 0.1647, 0.666, 0.592], ["C", 0.3355, 0.0027, 0.5937], ["C", 0.1686, 0.1699, 0.5932], ["C", 0.3378, 0.5056, 0.5946], ["C", 0.5005, 0.8347, 0.5918], ["C", 0.5004, 0.3372, 0.5907], ["C", 0.6721, 0.6705, 0.5932], ["C", 0.8297, 0.0011, 0.5957], ["C", 0.6639, 0.1669, 0.5912], ["C", 0.8359, 0.5018, 0.5915], ["C", 0.0016, 0.8438, 0.5934], ["C", 0.0042, 0.3346, 0.5933], ["Si", 0.1662, 0.6661, 0.5507], ["Si", 0.3339, 0.0003, 0.5511], ["Si", 0.1662, 0.1666, 0.5511], ["Si", 0.3338, 0.5009, 0.5514], ["Si", 0.5003, 0.8337, 0.5508], ["Si", 0.4997, 0.3341, 0.5497], ["Si", 0.6677, 0.6677, 0.5509], ["Si", 0.8325, 0.9996, 0.5521], ["Si", 0.6659, 0.1659, 0.5501], ["Si", 0.8343, 0.5006, 0.5502], ["Si", 0.0001, 0.8362, 0.5512], ["Si", 0.0011, 0.3337, 0.5511], ["C", 0.1667, 0.5, 0.5371], ["C", 0.3333, 0.8333, 0.5371], ["C", 0.1667, 1.0, 0.5371], ["C", 0.3333, 0.3333, 0.5371], ["C", 0.5, 0.6667, 0.5371], ["C", 0.5, 0.1667, 0.5371], ["C", 0.6667, 0.5, 0.5371], ["C", 0.8333, 0.8333, 0.5371], ["C", 0.6667, 1.0, 0.5371], ["C", 0.8333, 0.3333, 0.5371], ["C", 0.0, 0.6667, 0.5371], ["C", 0.0, 0.1667, 0.5371], ["Si", 0.1667, 0.5, 0.4952], ["Si", 0.3333, 0.8333, 0.4952], ["Si", 0.1667, 1.0, 0.4952], ["Si", 0.3333, 0.3333, 0.4952], ["Si", 0.5, 0.6667, 0.4952], ["Si", 0.5, 0.1667, 0.4952], ["Si", 0.6667, 0.5, 0.4952], ["Si", 0.8333, 0.8333, 0.4952], ["Si", 0.6667, 1.0, 0.4952], ["Si", 0.8333, 0.3333, 0.4952], ["Si", 0.0, 0.6667, 0.4952], ["Si", 0.0, 0.1667, 0.4952], ["C", 0.1667, 0.6667, 0.4812], ["C", 0.3333, 0.0, 0.4812], ["C", 0.1667, 0.1667, 0.4812], ["C", 0.3333, 0.5, 0.4812], ["C", 0.5, 0.8333, 0.4812], ["C", 0.5, 0.3333, 0.4812], ["C", 0.6667, 0.6667, 0.4812], ["C", 0.8333, 0.0, 0.4812], ["C", 0.6667, 0.1667, 0.4812], ["C", 0.8333, 0.5, 0.4812], ["C", 0.0, 0.8333, 0.4812], ["C", 0.0, 0.3333, 0.4812], ["Si", 0.1667, 0.6667, 0.4394], ["Si", 0.3333, 0.0, 0.4394], ["Si", 0.1667, 0.1667, 0.4394], ["Si", 0.3333, 0.5, 0.4394], ["Si", 0.5, 0.8333, 0.4394], ["Si", 0.5, 0.3333, 0.4394], ["Si", 0.6667, 0.6667, 0.4394], ["Si", 0.8333, 0.0, 0.4394], ["Si", 0.6667, 0.1667, 0.4394], ["Si", 0.8333, 0.5, 0.4394], ["Si", 0.0, 0.8333, 0.4394], ["Si", 0.0, 0.3333, 0.4394], ["C", 1.0, 0.5, 0.4256], ["C", 0.1667, 0.8333, 0.4256], ["C", 0.0, 0.0, 0.4256], ["C", 0.1667, 0.3333, 0.4256], ["C", 0.3333, 0.6667, 0.4256], ["C", 0.3333, 0.1667, 0.4256], ["C", 0.5, 0.5, 0.4256], ["C", 0.6667, 0.8333, 0.4256], ["C", 0.5, 1.0, 0.4256], ["C", 0.6667, 0.3333, 0.4256], ["C", 0.8333, 0.6667, 0.4256], ["C", 0.8333, 0.1667, 0.4256], ["Si", 1.0, 0.5, 0.3837], ["Si", 0.1667, 0.8333, 0.3837], ["Si", 0.0, 0.0, 0.3837], ["Si", 0.1667, 0.3333, 0.3837], ["Si", 0.3333, 0.6667, 0.3837], ["Si", 0.3333, 0.1667, 0.3837], ["Si", 0.5, 0.5, 0.3837], ["Si", 0.6667, 0.8333, 0.3837], ["Si", 0.5, 1.0, 0.3837], ["Si", 0.6667, 0.3333, 0.3837], ["Si", 0.8333, 0.6667, 0.3837], ["Si", 0.8333, 0.1667, 0.3837], ["C", 0.1667, 0.6667, 0.3697], ["C", 0.3333, 0.0, 0.3697], ["C", 0.1667, 0.1667, 0.3697], ["C", 0.3333, 0.5, 0.3697], ["C", 0.5, 0.8333, 0.3697], ["C", 0.5, 0.3333, 0.3697], ["C", 0.6667, 0.6667, 0.3697], ["C", 0.8333, 0.0, 0.3697], ["C", 0.6667, 0.1667, 0.3697], ["C", 0.8333, 0.5, 0.3697], ["C", 0.0, 0.8333, 0.3697], ["C", 0.0, 0.3333, 0.3697], ["H", 0.1667, 0.6667, 0.3461], ["H", 0.3333, 0.0, 0.3461], ["H", 0.1667, 0.1667, 0.3461], ["H", 0.3333, 0.5, 0.3461], ["H", 0.5, 0.8333, 0.3461], ["H", 0.5, 0.3333, 0.3461], ["H", 0.6667, 0.6667, 0.3461], ["H", 0.8333, 0.0, 0.3461], ["H", 0.6667, 0.1667, 0.3461], ["H", 0.8333, 0.5, 0.3461], ["H", 0.0, 0.8333, 0.3461], ["H", 0.0, 0.3333, 0.3461], ["Si", 0.0032, 0.5047, 0.0026], ["Si", 0.1729, 0.8354, 0.9984], ["Si", 0.997, 0.9962, 0.0024], ["Si", 0.162, 0.3344, 0.0014], ["Si", 0.3326, 0.6675, 0.0013], ["Si", 0.3234, 0.1647, 0.9973], ["Si", 0.5008, 0.5093, 0.9983], ["Si", 0.668, 0.839, 0.0], ["Si", 0.5034, 0.0039, 0.999], ["Si", 0.6701, 0.3392, 0.9983], ["Si", 0.8356, 0.6673, 0.9997], ["Si", 0.8356, 0.1678, 0.9999], ["C", 0.1692, 0.6702, 0.0157], ["C", 0.3365, 0.0059, 0.0122], ["C", 0.1644, 0.1674, 0.0142], ["C", 0.3329, 0.5002, 0.0138], ["C", 0.5, 0.8358, 0.0138], ["C", 0.4971, 0.3352, 0.0101], ["C", 0.6689, 0.671, 0.013], ["C", 0.8332, 0.0014, 0.015], ["C", 0.6685, 0.1708, 0.0128], ["C", 0.8329, 0.5012, 0.0144], ["C", 0.0026, 0.8316, 0.0138], ["C", 0.9976, 0.3345, 0.0149], ["Si", 0.1672, 0.6678, 0.0564], ["Si", 0.3339, 0.0012, 0.0549], ["Si", 0.1668, 0.1668, 0.056], ["Si", 0.3335, 0.5, 0.0558], ["Si", 0.4998, 0.834, 0.0557], ["Si", 0.499, 0.3333, 0.0544], ["Si", 0.6671, 0.6676, 0.0554], ["Si", 0.833, 0.0001, 0.0562], ["Si", 0.667, 0.1677, 0.0552], ["Si", 0.833, 0.5001, 0.056], ["Si", 0.0005, 0.8322, 0.0556], ["Si", 0.9992, 0.3331, 0.0563], ["C", 0.1667, 0.5, 0.0696], ["C", 0.3333, 0.8333, 0.0696], ["C", 0.1667, 1.0, 0.0696], ["C", 0.3333, 0.3333, 0.0696], ["C", 0.5, 0.6667, 0.0696], ["C", 0.5, 0.1667, 0.0696], ["C", 0.6667, 0.5, 0.0696], ["C", 0.8333, 0.8333, 0.0696], ["C", 0.6667, 1.0, 0.0696], ["C", 0.8333, 0.3333, 0.0696], ["C", 0.0, 0.6667, 0.0696], ["C", 0.0, 0.1667, 0.0696], ["Si", 0.1667, 0.5, 0.1115], ["Si", 0.3333, 0.8333, 0.1115], ["Si", 0.1667, 1.0, 0.1115], ["Si", 0.3333, 0.3333, 0.1115], ["Si", 0.5, 0.6667, 0.1115], ["Si", 0.5, 0.1667, 0.1115], ["Si", 0.6667, 0.5, 0.1115], ["Si", 0.8333, 0.8333, 0.1115], ["Si", 0.6667, 1.0, 0.1115], ["Si", 0.8333, 0.3333, 0.1115], ["Si", 0.0, 0.6667, 0.1115], ["Si", 0.0, 0.1667, 0.1115], ["C", 0.1667, 0.6667, 0.1254], ["C", 0.3333, 0.0, 0.1254], ["C", 0.1667, 0.1667, 0.1254], ["C", 0.3333, 0.5, 0.1254], ["C", 0.5, 0.8333, 0.1254], ["C", 0.5, 0.3333, 0.1254], ["C", 0.6667, 0.6667, 0.1254], ["C", 0.8333, 0.0, 0.1254], ["C", 0.6667, 0.1667, 0.1254], ["C", 0.8333, 0.5, 0.1254], ["C", 0.0, 0.8333, 0.1254], ["C", 0.0, 0.3333, 0.1254], ["Si", 0.1667, 0.6667, 0.1672], ["Si", 0.3333, 0.0, 0.1672], ["Si", 0.1667, 0.1667, 0.1672], ["Si", 0.3333, 0.5, 0.1672], ["Si", 0.5, 0.8333, 0.1672], ["Si", 0.5, 0.3333, 0.1672], ["Si", 0.6667, 0.6667, 0.1672], ["Si", 0.8333, 0.0, 0.1672], ["Si", 0.6667, 0.1667, 0.1672], ["Si", 0.8333, 0.5, 0.1672], ["Si", 0.0, 0.8333, 0.1672], ["Si", 0.0, 0.3333, 0.1672], ["C", 1.0, 0.5, 0.181], ["C", 0.1667, 0.8333, 0.181], ["C", 0.0, 0.0, 0.181], ["C", 0.1667, 0.3333, 0.181], ["C", 0.3333, 0.6667, 0.181], ["C", 0.3333, 0.1667, 0.181], ["C", 0.5, 0.5, 0.181], ["C", 0.6667, 0.8333, 0.181], ["C", 0.5, 1.0, 0.181], ["C", 0.6667, 0.3333, 0.181], ["C", 0.8333, 0.6667, 0.181], ["C", 0.8333, 0.1667, 0.181], ["Si", 1.0, 0.5, 0.223], ["Si", 0.1667, 0.8333, 0.223], ["Si", 0.0, 0.0, 0.223], ["Si", 0.1667, 0.3333, 0.223], ["Si", 0.3333, 0.6667, 0.223], ["Si", 0.3333, 0.1667, 0.223], ["Si", 0.5, 0.5, 0.223], ["Si", 0.6667, 0.8333, 0.223], ["Si", 0.5, 1.0, 0.223], ["Si", 0.6667, 0.3333, 0.223], ["Si", 0.8333, 0.6667, 0.223], ["Si", 0.8333, 0.1667, 0.223], ["C", 0.1667, 0.6667, 0.2369], ["C", 0.3333, 0.0, 0.2369], ["C", 0.1667, 0.1667, 0.2369], ["C", 0.3333, 0.5, 0.2369], ["C", 0.5, 0.8333, 0.2369], ["C", 0.5, 0.3333, 0.2369], ["C", 0.6667, 0.6667, 0.2369], ["C", 0.8333, 0.0, 0.2369], ["C", 0.6667, 0.1667, 0.2369], ["C", 0.8333, 0.5, 0.2369], ["C", 0.0, 0.8333, 0.2369], ["C", 0.0, 0.3333, 0.2369], ["H", 0.1667, 0.6667, 0.2606], ["H", 0.3333, 0.0, 0.2606], ["H", 0.1667, 0.1667, 0.2606], ["H", 0.3333, 0.5, 0.2606], ["H", 0.5, 0.8333, 0.2606], ["H", 0.5, 0.3333, 0.2606], ["H", 0.6667, 0.6667, 0.2606], ["H", 0.8333, 0.0, 0.2606], ["H", 0.6667, 0.1667, 0.2606], ["H", 0.8333, 0.5, 0.2606], ["H", 0.0, 0.8333, 0.2606], ["H", 0.0, 0.3333, 0.2606], ["O", 0.0061, 0.4749, 0.8727], ["Si", 0.5585, 0.2845, 0.7597], ["N", 0.6946, 0.4407, 0.7374], ["Si", 0.248, 0.8713, 0.8391], ["N", 0.934, 0.0832, 0.8152], ["O", 0.1632, 0.9757, 0.7181], ["O", 0.2588, 0.0312, 0.8319], ["N", 0.8756, 0.5753, 0.8367], ["O", 0.0423, 0.7119, 0.6886], ["O", 0.6491, 0.5209, 0.9186], ["N", 0.4684, 0.8296, 0.6974], ["O", 0.0246, 0.5234, 0.9666], ["O", 0.7324, 0.7887, 0.7543], ["O", 0.8757, 0.5154, 0.9171], ["Si", 0.8896, 0.1938, 0.7983], ["O", 0.3529, 0.636, 0.8427], ["O", 0.5663, 0.565, 0.79], ["Si", 0.0816, 0.2077, 0.6684], ["N", 0.6127, 0.7892, 0.6459], ["La", 0.4724, 0.9413, 0.7536], ["O", 0.5672, 0.7036, 0.9079], ["O", 0.4196, 0.3034, 0.817], ["O", 0.139, 0.7699, 0.8136], ["O", 0.1611, 0.6329, 0.9178], ["O", 0.2155, 0.8471, 0.8733], ["Si", 0.5753, 0.7048, 0.7719], ["Si", 0.4785, 0.7922, 0.8296], ["O", 0.0916, 0.5004, 0.8206], ["N", 0.1975, 0.3247, 0.8634], ["Si", 0.4048, 0.657, 0.7091], ["O", 0.817, 0.2025, 0.6406], ["O", 0.6686, 0.8631, 0.9641], ["Si", 0.7972, 0.7827, 0.7215], ["O", 0.3715, 0.4308, 0.9143], ["O", 0.4365, 0.5653, 0.6847], ["O", 0.5382, 0.4967, 0.643], ["Si", 0.6751, 0.0051, 0.9471], ["O", 0.1259, 0.9657, 0.9154], ["O", 0.8176, 0.8733, 0.8823], ["Si", 0.6497, 0.3143, 0.7097], ["O", 0.6005, 0.8405, 0.8563], ["O", 0.5292, 0.3273, 0.689], ["O", 0.5099, 0.9838, 0.6428], ["O", 0.3401, 0.1945, 0.8868], ["O", 0.5539, 0.1747, 0.8359], ["O", 0.1462, 0.8095, 0.6404], ["Si", 0.9533, 0.472, 0.8401], ["Si", 0.9628, 0.9792, 0.793], ["La", 0.7176, 0.6645, 0.8508], ["O", 0.6658, 0.3415, 0.7896], ["N", 0.9861, 0.5004, 0.6455], ["La", 0.3441, 0.9759, 0.9139], ["O", 0.2077, 0.5903, 0.7697], ["O", 0.9766, 0.5147, 0.7308], ["O", 0.466, 0.6628, 0.743], ["O", 0.9879, 0.2771, 0.6815], ["O", 0.3149, 0.6565, 0.9651], ["O", 0.9896, 0.3445, 0.9187], ["Si", 0.3066, 0.466, 0.8412], ["O", 0.4311, 0.1069, 0.7836], ["Si", 0.1206, 0.0589, 0.9423], ["N", 0.1929, 0.8268, 0.9612], ["Si", 0.8629, 0.5521, 0.747], ["Si", 0.8921, 0.3341, 0.6648], ["N", 0.5602, 0.1699, 0.7326], ["Si", 0.0066, 0.668, 0.6549], ["O", 0.9941, 0.9836, 0.9666], ["O", 0.1375, 0.3259, 0.9656], ["N", 0.6485, 0.9898, 0.9108], ["O", 0.3617, 0.2033, 0.6416], ["O", 0.6874, 0.3646, 0.9618], ["N", 0.9965, 0.3122, 0.7743], ["Si", 0.4103, 0.1497, 0.8172], ["Si", 0.1383, 0.4469, 0.7907], ["N", 0.8365, 0.1535, 0.9614], ["Si", 0.0003, 0.2444, 0.943], ["Si", 0.522, 0.5587, 0.9271], ["Si", 0.965, 0.6963, 0.8091], ["O", 0.9241, 0.7312, 0.734], ["N", 0.9164, 0.8236, 0.8089], ["Si", 0.0086, 0.4939, 0.9073], ["O", 0.1996, 0.7711, 0.7366], ["N", 0.5419, 0.8044, 0.7951], ["Si", 0.1738, 0.6656, 0.9532], ["O", 0.0131, 0.0591, 0.6464], ["O", 0.2279, 0.5596, 0.7121], ["O", 0.0595, 0.1526, 0.9237], ["O", 0.5069, 0.5425, 0.9628], ["O", 0.9053, 0.9531, 0.7133], ["N", 0.2814, 0.4288, 0.803], ["O", 0.7099, 0.1193, 0.7922], ["Si", 0.0692, 0.0558, 0.7247], ["O", 0.4044, 0.8936, 0.8299], ["O", 0.3358, 0.7021, 0.6425], ["Si", 0.5142, 0.3313, 0.6546], ["Si", 0.0905, 0.8048, 0.718], ["Si", 0.4161, 0.4041, 0.7904], ["Si", 0.5956, 0.6493, 0.669], ["Si", 0.6623, 0.865, 0.8915], ["O", 0.8622, 0.6679, 0.6416], ["Si", 0.6817, 0.2326, 0.8118], ["O", 0.0504, 0.0456, 0.7616], ["O", 0.9248, 0.5992, 0.7794], ["O", 0.5329, 0.0134, 0.9623], ["Si", 0.1469, 0.5933, 0.7378], ["O", 0.8401, 0.2987, 0.8286], ["O", 0.4626, 0.4798, 0.8584], ["La", 0.0684, 0.066, 0.8697], ["O", 0.7805, 0.3347, 0.6885], ["O", 0.1863, 0.3318, 0.644], ["N", 0.719, 0.6824, 0.6933], ["O", 0.1434, 0.1856, 0.7003], ["Si", 0.7636, 0.5112, 0.9411], ["O", 0.426, 0.3265, 0.7604], ["O", 0.6495, 0.3301, 0.6387], ["Si", 0.4806, 0.8341, 0.6603], ["O", 0.2807, 0.1416, 0.9605], ["O", 0.8292, 0.6501, 0.9634], ["Si", 0.347, 0.3473, 0.8829]]}, "structure_after_r2scan": {"lattice_angstrom": [[9.228, 5.328, 0.0], [-9.228, 5.328, 0.0], [0.0, 0.0, 45.172]], "sites_fractional": [["Si", 0.9975, 0.4945, 0.6067], ["Si", 0.1638, 0.8308, 0.6056], ["Si", 0.0001, 0.0099, 0.6101], ["Si", 0.1705, 0.3322, 0.6082], ["Si", 0.3312, 0.6707, 0.6069], ["Si", 0.3346, 0.1684, 0.6056], ["Si", 0.5052, 0.5008, 0.6052], ["Si", 0.6574, 0.8245, 0.609], ["Si", 0.5014, 0.9963, 0.6069], ["Si", 0.6652, 0.3314, 0.6031], ["Si", 0.8383, 0.6667, 0.6058], ["Si", 0.8284, 0.169, 0.606], ["C", 0.163, 0.6631, 0.5922], ["C", 0.3337, 0.9991, 0.5941], ["C", 0.167, 0.1667, 0.5932], ["C", 0.3356, 0.5019, 0.5949], ["C", 0.4992, 0.8316, 0.5919], ["C", 0.4989, 0.334, 0.5907], ["C", 0.6704, 0.667, 0.5933], ["C", 0.8281, 0.9979, 0.5957], ["C", 0.6627, 0.1638, 0.5913], ["C", 0.8338, 0.4984, 0.5916], ["C", 0.0002, 0.8404, 0.5936], ["C", 0.0027, 0.3314, 0.5933], ["Si", 0.1658, 0.6655, 0.5508], ["Si", 0.3334, 0.9996, 0.5513], ["Si", 0.166, 0.166, 0.5513], ["Si", 0.3335, 0.5002, 0.5516], ["Si", 0.5003, 0.8333, 0.5509], ["Si", 0.4995, 0.3336, 0.5499], ["Si", 0.6676, 0.6672, 0.5511], ["Si", 0.8321, 0.9989, 0.5522], ["Si", 0.6656, 0.1653, 0.5503], ["Si", 0.8338, 0.4999, 0.5504], ["Si", 0.9999, 0.8357, 0.5514], ["Si", 0.001, 0.3333, 0.5513], ["C", 0.1667, 0.5, 0.5371], ["C", 0.3333, 0.8333, 0.5371], ["C", 0.1667, 1.0, 0.5371], ["C", 0.3333, 0.3333, 0.5371], ["C", 0.5, 0.6667, 0.5371], ["C", 0.5, 0.1667, 0.5371], ["C", 0.6667, 0.5, 0.5371], ["C", 0.8333, 0.8333, 0.5371], ["C", 0.6667, 1.0, 0.5371], ["C", 0.8333, 0.3333, 0.5371], ["C", 0.0, 0.6667, 0.5371], ["C", 0.0, 0.1667, 0.5371], ["Si", 0.1667, 0.5, 0.4952], ["Si", 0.3333, 0.8333, 0.4952], ["Si", 0.1667, 1.0, 0.4952], ["Si", 0.3333, 0.3333, 0.4952], ["Si", 0.5, 0.6667, 0.4952], ["Si", 0.5, 0.1667, 0.4952], ["Si", 0.6667, 0.5, 0.4952], ["Si", 0.8333, 0.8333, 0.4952], ["Si", 0.6667, 1.0, 0.4952], ["Si", 0.8333, 0.3333, 0.4952], ["Si", 0.0, 0.6667, 0.4952], ["Si", 0.0, 0.1667, 0.4952], ["C", 0.1667, 0.6667, 0.4812], ["C", 0.3333, 0.0, 0.4812], ["C", 0.1667, 0.1667, 0.4812], ["C", 0.3333, 0.5, 0.4812], ["C", 0.5, 0.8333, 0.4812], ["C", 0.5, 0.3333, 0.4812], ["C", 0.6667, 0.6667, 0.4812], ["C", 0.8333, 0.0, 0.4812], ["C", 0.6667, 0.1667, 0.4812], ["C", 0.8333, 0.5, 0.4812], ["C", 0.0, 0.8333, 0.4812], ["C", 0.0, 0.3333, 0.4812], ["Si", 0.1667, 0.6667, 0.4394], ["Si", 0.3333, 0.0, 0.4394], ["Si", 0.1667, 0.1667, 0.4394], ["Si", 0.3333, 0.5, 0.4394], ["Si", 0.5, 0.8333, 0.4394], ["Si", 0.5, 0.3333, 0.4394], ["Si", 0.6667, 0.6667, 0.4394], ["Si", 0.8333, 0.0, 0.4394], ["Si", 0.6667, 0.1667, 0.4394], ["Si", 0.8333, 0.5, 0.4394], ["Si", 0.0, 0.8333, 0.4394], ["Si", 0.0, 0.3333, 0.4394], ["C", 1.0, 0.5, 0.4256], ["C", 0.1667, 0.8333, 0.4256], ["C", 0.0, 0.0, 0.4256], ["C", 0.1667, 0.3333, 0.4256], ["C", 0.3333, 0.6667, 0.4256], ["C", 0.3333, 0.1667, 0.4256], ["C", 0.5, 0.5, 0.4256], ["C", 0.6667, 0.8333, 0.4256], ["C", 0.5, 1.0, 0.4256], ["C", 0.6667, 0.3333, 0.4256], ["C", 0.8333, 0.6667, 0.4256], ["C", 0.8333, 0.1667, 0.4256], ["Si", 1.0, 0.5, 0.3837], ["Si", 0.1667, 0.8333, 0.3837], ["Si", 0.0, 0.0, 0.3837], ["Si", 0.1667, 0.3333, 0.3837], ["Si", 0.3333, 0.6667, 0.3837], ["Si", 0.3333, 0.1667, 0.3837], ["Si", 0.5, 0.5, 0.3837], ["Si", 0.6667, 0.8333, 0.3837], ["Si", 0.5, 1.0, 0.3837], ["Si", 0.6667, 0.3333, 0.3837], ["Si", 0.8333, 0.6667, 0.3837], ["Si", 0.8333, 0.1667, 0.3837], ["C", 0.1667, 0.6667, 0.3697], ["C", 0.3333, 0.0, 0.3697], ["C", 0.1667, 0.1667, 0.3697], ["C", 0.3333, 0.5, 0.3697], ["C", 0.5, 0.8333, 0.3697], ["C", 0.5, 0.3333, 0.3697], ["C", 0.6667, 0.6667, 0.3697], ["C", 0.8333, 0.0, 0.3697], ["C", 0.6667, 0.1667, 0.3697], ["C", 0.8333, 0.5, 0.3697], ["C", 0.0, 0.8333, 0.3697], ["C", 0.0, 0.3333, 0.3697], ["H", 0.1667, 0.6667, 0.3461], ["H", 0.3333, 0.0, 0.3461], ["H", 0.1667, 0.1667, 0.3461], ["H", 0.3333, 0.5, 0.3461], ["H", 0.5, 0.8333, 0.3461], ["H", 0.5, 0.3333, 0.3461], ["H", 0.6667, 0.6667, 0.3461], ["H", 0.8333, 0.0, 0.3461], ["H", 0.6667, 0.1667, 0.3461], ["H", 0.8333, 0.5, 0.3461], ["H", 0.0, 0.8333, 0.3461], ["H", 0.0, 0.3333, 0.3461], ["Si", 0.0023, 0.5029, 0.0027], ["Si", 0.1728, 0.8339, 0.9985], ["Si", 0.9963, 0.9947, 0.0027], ["Si", 0.1609, 0.3321, 0.0014], ["Si", 0.3324, 0.6649, 0.0014], ["Si", 0.3227, 0.1629, 0.9977], ["Si", 0.4998, 0.5057, 0.9986], ["Si", 0.6669, 0.8364, 0.0002], ["Si", 0.5027, 0.0016, 0.9988], ["Si", 0.6699, 0.3375, 0.9983], ["Si", 0.8348, 0.6655, 0.9997], ["Si", 0.8344, 0.1651, 0.9997], ["C", 0.1686, 0.6682, 0.0158], ["C", 0.3361, 0.0043, 0.0123], ["C", 0.1637, 0.166, 0.0145], ["C", 0.3323, 0.4978, 0.0138], ["C", 0.4989, 0.8338, 0.0139], ["C", 0.497, 0.3331, 0.0102], ["C", 0.668, 0.6687, 0.013], ["C", 0.8323, 0.9994, 0.0151], ["C", 0.6678, 0.1692, 0.0126], ["C", 0.8327, 0.4997, 0.0144], ["C", 0.0018, 0.8301, 0.0138], ["C", 0.9967, 0.3329, 0.0148], ["Si", 0.1671, 0.6675, 0.0564], ["Si", 0.334, 0.0009, 0.0549], ["Si", 0.1667, 0.1667, 0.0559], ["Si", 0.3332, 0.4994, 0.0557], ["Si", 0.4995, 0.8336, 0.0556], ["Si", 0.499, 0.3327, 0.0544], ["Si", 0.6671, 0.6674, 0.0552], ["Si", 0.8329, 0.9998, 0.0562], ["Si", 0.667, 0.1675, 0.0551], ["Si", 0.833, 0.4998, 0.0559], ["Si", 0.0003, 0.8318, 0.0556], ["Si", 0.9988, 0.3327, 0.0562], ["C", 0.1667, 0.5, 0.0696], ["C", 0.3333, 0.8333, 0.0696], ["C", 0.1667, 1.0, 0.0696], ["C", 0.3333, 0.3333, 0.0696], ["C", 0.5, 0.6667, 0.0696], ["C", 0.5, 0.1667, 0.0696], ["C", 0.6667, 0.5, 0.0696], ["C", 0.8333, 0.8333, 0.0696], ["C", 0.6667, 1.0, 0.0696], ["C", 0.8333, 0.3333, 0.0696], ["C", 0.0, 0.6667, 0.0696], ["C", 0.0, 0.1667, 0.0696], ["Si", 0.1667, 0.5, 0.1115], ["Si", 0.3333, 0.8333, 0.1115], ["Si", 0.1667, 1.0, 0.1115], ["Si", 0.3333, 0.3333, 0.1115], ["Si", 0.5, 0.6667, 0.1115], ["Si", 0.5, 0.1667, 0.1115], ["Si", 0.6667, 0.5, 0.1115], ["Si", 0.8333, 0.8333, 0.1115], ["Si", 0.6667, 1.0, 0.1115], ["Si", 0.8333, 0.3333, 0.1115], ["Si", 0.0, 0.6667, 0.1115], ["Si", 0.0, 0.1667, 0.1115], ["C", 0.1667, 0.6667, 0.1254], ["C", 0.3333, 0.0, 0.1254], ["C", 0.1667, 0.1667, 0.1254], ["C", 0.3333, 0.5, 0.1254], ["C", 0.5, 0.8333, 0.1254], ["C", 0.5, 0.3333, 0.1254], ["C", 0.6667, 0.6667, 0.1254], ["C", 0.8333, 0.0, 0.1254], ["C", 0.6667, 0.1667, 0.1254], ["C", 0.8333, 0.5, 0.1254], ["C", 0.0, 0.8333, 0.1254], ["C", 0.0, 0.3333, 0.1254], ["Si", 0.1667, 0.6667, 0.1672], ["Si", 0.3333, 0.0, 0.1672], ["Si", 0.1667, 0.1667, 0.1672], ["Si", 0.3333, 0.5, 0.1672], ["Si", 0.5, 0.8333, 0.1672], ["Si", 0.5, 0.3333, 0.1672], ["Si", 0.6667, 0.6667, 0.1672], ["Si", 0.8333, 0.0, 0.1672], ["Si", 0.6667, 0.1667, 0.1672], ["Si", 0.8333, 0.5, 0.1672], ["Si", 0.0, 0.8333, 0.1672], ["Si", 0.0, 0.3333, 0.1672], ["C", 1.0, 0.5, 0.181], ["C", 0.1667, 0.8333, 0.181], ["C", 0.0, 0.0, 0.181], ["C", 0.1667, 0.3333, 0.181], ["C", 0.3333, 0.6667, 0.181], ["C", 0.3333, 0.1667, 0.181], ["C", 0.5, 0.5, 0.181], ["C", 0.6667, 0.8333, 0.181], ["C", 0.5, 1.0, 0.181], ["C", 0.6667, 0.3333, 0.181], ["C", 0.8333, 0.6667, 0.181], ["C", 0.8333, 0.1667, 0.181], ["Si", 1.0, 0.5, 0.223], ["Si", 0.1667, 0.8333, 0.223], ["Si", 0.0, 0.0, 0.223], ["Si", 0.1667, 0.3333, 0.223], ["Si", 0.3333, 0.6667, 0.223], ["Si", 0.3333, 0.1667, 0.223], ["Si", 0.5, 0.5, 0.223], ["Si", 0.6667, 0.8333, 0.223], ["Si", 0.5, 1.0, 0.223], ["Si", 0.6667, 0.3333, 0.223], ["Si", 0.8333, 0.6667, 0.223], ["Si", 0.8333, 0.1667, 0.223], ["C", 0.1667, 0.6667, 0.2369], ["C", 0.3333, 0.0, 0.2369], ["C", 0.1667, 0.1667, 0.2369], ["C", 0.3333, 0.5, 0.2369], ["C", 0.5, 0.8333, 0.2369], ["C", 0.5, 0.3333, 0.2369], ["C", 0.6667, 0.6667, 0.2369], ["C", 0.8333, 0.0, 0.2369], ["C", 0.6667, 0.1667, 0.2369], ["C", 0.8333, 0.5, 0.2369], ["C", 0.0, 0.8333, 0.2369], ["C", 0.0, 0.3333, 0.2369], ["H", 0.1667, 0.6667, 0.2606], ["H", 0.3333, 0.0, 0.2606], ["H", 0.1667, 0.1667, 0.2606], ["H", 0.3333, 0.5, 0.2606], ["H", 0.5, 0.8333, 0.2606], ["H", 0.5, 0.3333, 0.2606], ["H", 0.6667, 0.6667, 0.2606], ["H", 0.8333, 0.0, 0.2606], ["H", 0.6667, 0.1667, 0.2606], ["H", 0.8333, 0.5, 0.2606], ["H", 0.0, 0.8333, 0.2606], ["H", 0.0, 0.3333, 0.2606], ["O", 0.0165, 0.4725, 0.8724], ["Si", 0.5515, 0.2602, 0.7597], ["N", 0.6853, 0.4226, 0.7379], ["Si", 0.2328, 0.854, 0.8392], ["N", 0.9362, 0.0629, 0.817], ["O", 0.1523, 0.9568, 0.7183], ["O", 0.2548, 0.0156, 0.8291], ["N", 0.8689, 0.5515, 0.8371], ["O", 0.0329, 0.6956, 0.6894], ["O", 0.6495, 0.516, 0.9184], ["N", 0.4599, 0.8178, 0.697], ["O", 0.0237, 0.5226, 0.9666], ["O", 0.7194, 0.7727, 0.7547], ["O", 0.8776, 0.5146, 0.9163], ["Si", 0.8875, 0.1671, 0.799], ["O", 0.3463, 0.6065, 0.8437], ["O", 0.5551, 0.5462, 0.7883], ["Si", 0.0756, 0.1976, 0.6688], ["N", 0.6085, 0.7817, 0.6462], ["La", 0.4727, 0.9247, 0.7508], ["O", 0.5533, 0.6878, 0.9086], ["O", 0.4272, 0.2898, 0.8163], ["O", 0.132, 0.748, 0.8133], ["O", 0.1629, 0.6332, 0.9178], ["O", 0.1755, 0.8433, 0.872], ["Si", 0.5607, 0.6873, 0.7722], ["Si", 0.4655, 0.7666, 0.8311], ["O", 0.0851, 0.4769, 0.8202], ["N", 0.197, 0.2961, 0.8639], ["Si", 0.3951, 0.6447, 0.7085], ["O", 0.8163, 0.1967, 0.6408], ["O", 0.6664, 0.8586, 0.9644], ["Si", 0.7866, 0.7652, 0.7223], ["O", 0.3692, 0.4088, 0.9149], ["O", 0.4308, 0.556, 0.6842], ["O", 0.5359, 0.4905, 0.6431], ["Si", 0.6724, 0.9987, 0.9468], ["O", 0.1211, 0.9581, 0.9169], ["O", 0.8097, 0.8535, 0.8842], ["Si", 0.6436, 0.3014, 0.7097], ["O", 0.5944, 0.8171, 0.8565], ["O", 0.5234, 0.3167, 0.6892], ["O", 0.5086, 0.9787, 0.643], ["O", 0.3498, 0.1764, 0.8881], ["O", 0.5481, 0.1491, 0.835], ["O", 0.1418, 0.8034, 0.6411], ["Si", 0.9501, 0.4514, 0.8402], ["Si", 0.9607, 0.9573, 0.7942], ["La", 0.7157, 0.6385, 0.8552], ["O", 0.6662, 0.3148, 0.7888], ["N", 0.9828, 0.4935, 0.6457], ["La", 0.3345, 0.9612, 0.9133], ["O", 0.1986, 0.5622, 0.7691], ["O", 0.9668, 0.4951, 0.7313], ["O", 0.4563, 0.6536, 0.7424], ["O", 0.9833, 0.268, 0.6822], ["O", 0.3131, 0.6513, 0.9652], ["O", 0.9897, 0.3437, 0.9192], ["Si", 0.3026, 0.4375, 0.8415], ["O", 0.429, 0.0876, 0.7822], ["Si", 0.1195, 0.0573, 0.9428], ["N", 0.1958, 0.8247, 0.9615], ["Si", 0.853, 0.5323, 0.7476], ["Si", 0.8897, 0.3273, 0.665], ["N", 0.5563, 0.1533, 0.7315], ["Si", 0.0025, 0.6604, 0.6553], ["O", 0.993, 0.9821, 0.967], ["O", 0.1346, 0.3214, 0.9657], ["N", 0.6426, 0.9757, 0.9106], ["O", 0.3589, 0.198, 0.6417], ["O", 0.6889, 0.3627, 0.9617], ["N", 0.9897, 0.2849, 0.7746], ["Si", 0.4097, 0.1325, 0.8158], ["Si", 0.1312, 0.4211, 0.7907], ["N", 0.8343, 0.1484, 0.961], ["Si", 0.9983, 0.2394, 0.9429], ["Si", 0.5155, 0.5442, 0.9273], ["Si", 0.9563, 0.673, 0.8097], ["O", 0.9136, 0.7132, 0.735], ["N", 0.9099, 0.8015, 0.8105], ["Si", 0.0114, 0.4925, 0.9068], ["O", 0.1878, 0.7513, 0.7378], ["N", 0.5213, 0.7823, 0.7956], ["Si", 0.1738, 0.6628, 0.9534], ["O", 0.0086, 0.0507, 0.6466], ["O", 0.2191, 0.5473, 0.7113], ["O", 0.058, 0.1482, 0.9236], ["O", 0.5043, 0.5338, 0.9629], ["O", 0.8943, 0.936, 0.7143], ["N", 0.2731, 0.401, 0.8033], ["O", 0.7091, 0.0933, 0.7936], ["Si", 0.059, 0.0376, 0.7252], ["O", 0.3885, 0.8643, 0.8369], ["O", 0.332, 0.6972, 0.6424], ["Si", 0.5111, 0.3245, 0.6549], ["Si", 0.0797, 0.7861, 0.7191], ["Si", 0.4105, 0.3833, 0.7897], ["Si", 0.5915, 0.6415, 0.6691], ["Si", 0.6538, 0.8479, 0.8918], ["O", 0.8599, 0.6628, 0.6419], ["Si", 0.6816, 0.2097, 0.8122], ["O", 0.0432, 0.0237, 0.7622], ["O", 0.9164, 0.5777, 0.7798], ["O", 0.5322, 0.0099, 0.9622], ["Si", 0.1372, 0.5737, 0.738], ["O", 0.8353, 0.2764, 0.8307], ["O", 0.4611, 0.4556, 0.8593], ["La", 0.064, 0.0349, 0.8695], ["O", 0.776, 0.326, 0.6884], ["O", 0.18, 0.3234, 0.6445], ["N", 0.7113, 0.6664, 0.6938], ["O", 0.1324, 0.1686, 0.7008], ["Si", 0.7659, 0.509, 0.941], ["O", 0.4178, 0.3018, 0.7602], ["O", 0.6461, 0.324, 0.639], ["Si", 0.4769, 0.8274, 0.66], ["O", 0.2785, 0.1391, 0.961], ["O", 0.8298, 0.6473, 0.9634], ["Si", 0.346, 0.3239, 0.8836]]}, "definitions": "The barrier for holes is the channel's valence edge less the insulator's, and that for electrons is the insulator's conduction edge less the channel's. By our own rule, the glass's valence edge passes over one filled level for every 20 anions, which in oxides usually puts it 0.2 to 0.7 eV under the highest, and with nitrogen can put it further. Its conduction edge passes over up to as many empty levels that are spread over fewer than ten atoms.", "run_times": ["r²SCAN and HSE06 on the channel's crystal (8 atoms): 8 s on 16 vCPUs (Intel Xeon).", "melt, quench and vibrations of the glass with PET-MAD, 6 runs (111 atoms): 949 to 2,438 s each on 4 vCPUs (AMD EPYC, Intel Xeon).", "r²SCAN relaxation of the glass in the DFT code, 6 runs (111 atoms): 104 to 341 s each on 16 vCPUs (AMD EPYC, Intel Xeon).", "levels of the glass in the DFT code, once with HSE06 and twice with dielectric-dependent PBE0, 6 runs (111 atoms): 205 to 1,278 s each on 16 vCPUs (AMD EPYC, Intel Xeon).", "melt and quench of the insulator on the channel with PET-MAD, 10 runs (287 atoms): 772 to 1,752 s each on 16 vCPUs (AMD EPYC, Intel Xeon).", "r²SCAN relaxation of the stack in the DFT code, 10 runs (383 atoms): 191 to 485 s each on 16 vCPUs (AMD EPYC, Intel Xeon)."]}